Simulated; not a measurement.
{"formula": "TiNbCr4", "space_group": "F-43m", "property": "orbital make-up of the electronic states", "method": {"name": "r²SCAN, with Löwdin's projections of the states", "program": "our DFT code", "known_error": "In our tests on 61 crystals, our DFT code and VASP agreed within 0.05 eV on a centre and 1 point on a share nine times in ten, but another choice of orbitals often changes a share by 10 to 60% of itself, and typically moves a centre by 0.1 eV, or by 0.3 for an early metal's d and 0.7 for a metal's p."}, "notes": ["Our DFT code projects the states on free atoms' orbitals, made orthogonal by Löwdin's method, and our own script averages over energy, so counts and shares are approximate.", "A shell's centre is the mean energy of the middle 80% of its filled states, over all its element's atoms, and its marks are the means around their 10% and 90% points. Its count includes its share of the bonds, so a formally empty shell has one too.", "Energies are from the Fermi level, and states are counted down to −17 eV. A shell may have gaps between its marks, so its centre is a mean and needn't be a level. Weight in a distant band can pull a mark far out, and the centre too.", "Densities of states are of both spins, and are converged to about 5%, except beside narrow peaks and in dips. Those at the Fermi level are averaged over about 0.1 eV, so beside a steep edge they take in its tail.", "The rest of the states lies in shells that aren't named, such as most elements' outer s, or in no orbital, as between the atoms. Most metals' empty p shells aren't projected on, so their neighbours' counts and shares take in part of that weight.", "The remaining notes are on the crystal's structure and ground state.", "r²SCAN puts the magnetic metals Cr, Fe and Co too low in energy beside many of their compounds, so one that has been made can seem unstable, most of all where that element is among its competing phases."], "structure": {"cell": {"a": 6.868}, "sites": [["Ti", "4a", 0, 0, 0], ["Nb", "4c", 0.25, 0.25, 0.25], ["Cr", "16e", 0.6251, 0.6251, 0.6251]], "relaxed_in": "r²SCAN", "starting_structure": "a calculated one from the Alexandria database"}, "values": {"filled_shells": {"Ti 3d": {"electrons_per_atom": 2.7, "centre_eV": -1.75, "lower_mark_eV": -3.7, "upper_mark_eV": -0.7}, "Nb 4d": {"electrons_per_atom": 4.2, "centre_eV": -2.2, "lower_mark_eV": -3.9, "upper_mark_eV": -0.9}, "Cr 3d": {"electrons_per_atom": 5.2, "centre_eV": -2.02, "lower_mark_eV": -3.7, "upper_mark_eV": -0.8}}, "states_at_the_fermi_level_per_eV_per_atom": 0.55, "mean_states_per_eV_per_atom_in_ranges_from_the_fermi_level": {"−1.5 to 0 eV": 1.18, "−0.3 to 0 eV": 0.5, "0 to 0.3 eV": 0.73, "0 to 1.5 eV": 1.27}, "shares_at_the_fermi_level_percent": {"Cr 3d": 69, "Ti 3d": 12, "Nb 4d": 9, "the rest": 10}, "states_at_the_fermi_level_per_eV_per_atom_of_its_element": {"Ti 3d": 0.4, "Nb 4d": 0.3, "Cr 3d": 0.57}}, "ground_state": {"method": "r²SCAN", "program": "our DFT code", "energy_above_hull_meV_per_atom": 92, "magnetic_order": "none"}, "notes_on_the_results": {"notes": ["Within 1.5 eV of the Fermi level the density of states, per eV and atom and averaged over about 0.1 eV, is highest (2.67) at the lower end of that range. Within 1.5 eV of the Fermi level it is lowest (0.45) at −0.40 eV."]}, "run_times": {"this_property": ["Our DFT code, r²SCAN single point with density of states (6 atoms, 9×9×9 k-mesh, 17×17×17 k-mesh for the density of states): 36 s on 4 vCPUs (Intel Xeon)."]}}